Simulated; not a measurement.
{"formula": "Li2ZrN2", "space_group": "P-3m1", "property": "lattice thermal conductivity", "of": {"temperature_K": 600}, "method": {"name": "the phonons' Boltzmann equation with three-phonon, four-phonon and isotope scattering, and wave-like tunnelling between branches, on forces from r²SCAN", "program": "The DFT code, phono3py 4.13 and FourPhonon 1.3, with our own scripts for the force constants", "known_error": "In our test of r²SCAN near 300 K on 7 crystals with such strongly damped phonons, it was typically a factor of 1.4 from the measured value, and mostly too low."}, "notes": ["The crystal is taken as perfectly ordered, and any mixing of its elements on one kind of site, as in a solid solution, would usually lower the conductivity, and greatly if their masses differ widely.", "The conductivity is a mean over directions, for the perfect lattice as it is at 0 K, whether or not that survives to this temperature.", "The force constants were fitted to the forces in 114 randomly displaced supercells, with Born charges found by perturbation theory with r²SCAN.", "The strongest bonds set the cubic forces' share, which says little of a loosely held atom.", "The carriers' medians are weighted by the heat that each mode carries, and that of the free path needn't be the product of the other two. These medians follow whichever modes still carry the heat, so more scattering can raise them.", "Branches are counted from the lowest at each wavevector.", "The phonons' mesh has 2,601 wavevectors, and a listed mode's share of the heat is that of all its equivalent wavevectors together. The modes nearest Γ also stand for the longer waves that the mesh misses, so their shares, and those of the lowest frequencies, depend on the mesh.", "Tunnelling between branches is in the conductivity, and is left out of the shares of the heat and of the medians.", "Wavevectors q are in the reciprocal axes of the conventional cell.", "The remaining notes are on the crystal's structure and ground state.", "The gap in r²SCAN is typically 20 to 30% too narrow, by our tests."], "caution": "Some of these results are doubtful; see the notes after them.", "structure": {"cell": {"a": 3.279, "c": 5.428}, "sites": [["Li", "2d", "1/3", "2/3", 0.3842], ["Zr", "1a", 0, 0, 0], ["N", "2d", "1/3", "2/3", 0.777]], "relaxed_in": "r²SCAN", "starting_structure": "a calculated one from the Materials Project"}, "values": {"conductivity_W_per_m_K": 6.0, "conductivity_by_axis_W_per_m_K": {"a": 7.1, "b": 7.1, "c": 3.8}, "isotopically_pure_conductivity_W_per_m_K": 6.1, "conductivity_in_100_nm_grains_W_per_m_K": 4.8, "conductivity_by_axis_within_one_100_nm_grain_W_per_m_K": {"a": 5.7, "b": 5.7, "c": 3.1}, "frequency_below_which_heat_is_carried_in_100_nm_grains_cm-1": {"50%": 154, "90%": 419}, "percent_of_heat_by_the_lowest_three_branches_in_100_nm_grains": 77, "lattice_thermal_diffusivity_mm2_per_s": 1.6, "isochoric_heat_capacity_MJ_per_m3_K": 3.74, "heat_carriers": {"median_free_path_nm": 10, "median_speed_km_per_s": 4.6, "median_lifetime_ps": 2.0, "percent_of_heat_capacity_that_carries_half_the_heat": 1.1}, "frequency_below_which_heat_is_carried_cm-1": {"50%": 121, "90%": 388}, "percent_of_heat_by_frequency_cm-1": {"0 to 50": 14, "50 to 100": 27, "100 to 150": 17, "150 to 200": 16, "200 to 250": 7, "250 to 300": 4, "300 to 350": 3, "350 to 400": 3, "400 to 450": 3, "450 to 500": 3, "over 500": 3}, "percent_of_heat_by_branch": {"1": 16, "2": 30, "3": 36, "4": 4, "5": 3, "6": 2, "7 to 15": 10}, "modes_that_carry_the_most_heat": [{"branch": 3, "at": "q = (1/17, 0, 0)", "equivalent_wavevectors": 6, "frequency_cm-1": 61, "speed_km_per_s": 8.9, "lifetime_ps": 15, "percent_of_heat": 7.2}, {"branch": 2, "at": "q = (1/17, 0, 0)", "equivalent_wavevectors": 6, "frequency_cm-1": 39, "speed_km_per_s": 5.5, "lifetime_ps": 23, "percent_of_heat": 4.3}, {"branch": 3, "at": "q = (0, 1/17, 1/9)", "equivalent_wavevectors": 6, "frequency_cm-1": 81, "speed_km_per_s": 8.0, "lifetime_ps": 8.7, "percent_of_heat": 3.0}, {"branch": 1, "at": "q = (1/17, 0, 0)", "equivalent_wavevectors": 6, "frequency_cm-1": 33, "speed_km_per_s": 4.9, "lifetime_ps": 16, "percent_of_heat": 2.3}, {"branch": 2, "at": "q = (1/17, 0, 1/9)", "equivalent_wavevectors": 6, "frequency_cm-1": 56, "speed_km_per_s": 5.2, "lifetime_ps": 15, "percent_of_heat": 2.3}, {"branch": 3, "at": "q = (1/17, 1/17, 1/9)", "equivalent_wavevectors": 12, "frequency_cm-1": 115, "speed_km_per_s": 7.8, "lifetime_ps": 3.1, "percent_of_heat": 1.7}, {"branch": 3, "at": "q = (0, 0, 1/9)", "equivalent_wavevectors": 2, "frequency_cm-1": 47, "speed_km_per_s": 6.7, "lifetime_ps": 16, "percent_of_heat": 1.6}, {"branch": 1, "at": "q = (1/17, 0, 1/9)", "equivalent_wavevectors": 6, "frequency_cm-1": 43, "speed_km_per_s": 4.5, "lifetime_ps": 14, "percent_of_heat": 1.6}], "heat_capacity_weighted_anharmonic_linewidth_percent_of_frequency": 4.6, "cubic_forces_at_classical_thermal_displacements_percent_of_harmonic": 18, "four_phonon_percent_of_heat_carrying_phonons_scattering": 13, "tunnelling_percent_of_conductivity": 10}, "ground_state": {"method": "r²SCAN", "program": "dft", "energy_above_hull_meV_per_atom": 0, "magnetic_order": "none"}, "notes_on_the_results": {"notes": ["The conductivity would be 15% higher without four-phonon scattering, and unchanged in the relaxation-time approximation.", "Our own correction for the longest sound waves, which phono3py's mesh samples poorly, gives 10% of the conductivity.", "The grains' walls are taken to scatter every phonon. The conductivity in grains includes 0.58 W/(m K) of tunnelling, which was calculated again with the walls' scattering added to the modes' widths. The values by axis within one grain include tunnelling.", "Tunnelling isn't calculated again for the mean values without four-phonon scattering and with one isotope of each element, but is held at 0.58 W/(m K).", "By the fitted force constants, the lowest optical mode at Γ is 195 cm⁻¹, moving the atoms mostly perpendicular to c, with 48% of its kinetic energy on N, 31% on Zr and 20% on Li; and the lowest mode of the waves that double the cell, at A, is 88 cm⁻¹, moving the atoms mostly perpendicular to c, with 93% of its kinetic energy on Zr. A mode can be low because its atoms are heavy, so these shares needn't show which atom is held most loosely.", "At 600 K its phonons are strongly damped. Heat then also shifts their frequencies, which is left out, and can change the value by a third or more.", "A separate calculation of its harmonic spectrum, by frozen waves, found no imaginary mode at its own wavevectors."]}, "run_times": {"this_property": ["Drawing of randomly displaced supercells: 1 s on 4 vCPUs (AMD EPYC).", "r²SCAN single point, 118 runs: from 5 s (20 atoms, 2×2×2 k-mesh) to 12 s (30 atoms, 3×3×3 k-mesh) on 4 vCPUs (AMD EPYC), summing to 15 min.", "r²SCAN DFPT permittivity and Born charges with their ground state (5 atoms, 320 k-points, further k-points of its own for the field's response): 20 s on 4 vCPUs (AMD EPYC).", "phono3py and FourPhonon, phonon Boltzmann transport with three-phonon scattering and randomly sampled four-phonon processes, after a fit of force constants to given forces (5 atoms, 2,601 three-phonon q-points): 2.9 min on 16 vCPUs (AMD EPYC).", "Together these used 1.8 vCPU-hours."]}}